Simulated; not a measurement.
{"formula": "V5Te4", "space_group": "C2/m", "property": "effective masses", "method": {"name": "HSE06 without spin–orbit coupling or phonons, as the bare bands' conductivity masses, averaged over each edge's carriers at 300 K", "program": "dft"}, "notes": ["The masses are averaged over any magnetic domains, with the moments held in their order, which a real crystal may have lost at 300 K.", "Holes at 300 K, from the DFT code's levels in HSE06, without spin–orbit coupling, which isn't set up here for magnets. The sums are on a k-mesh of 63,168 points, which is filled where there are carriers. HSE06's levels were found at 666 distinct points, and give a gap of 0.06 eV.", "Spin–orbit coupling on its heavy atoms can change the masses markedly.", "HSE06 can open a false gap in a magnetic chalcogenide, pnictide or intermetallic compound of V, Cr, Fe, Co or Ni that is really a metal, or make a real gap far too wide: in one of our tests three times the measured one.", "The remaining notes are on the crystal's structure and ground state.", "r²SCAN can give a metal moments that are too large, or that the real one lacks, and can choose the wrong order.", "r²SCAN's large moments on V made several metals' volumes over 5% too large in our tests."], "caution": "Some of these results are doubtful; see the notes after them.", "structure": {"cell": {"a": 13.619, "b": 4.086, "c": 9.483, "beta": 131.37}, "sites": [["V", "2a", 0, 0, 0], ["V", "4i", 0.3179, 0, 0.7072], ["V", "4i", 0.4165, 0, 0.0709], ["Te", "4i", 0.0662, 0, 0.3487], ["Te", "4i", 0.2642, 0, 0.1874]], "relaxed_in": "r²SCAN", "starting_structure": "a calculated one from the Materials Project"}, "values": {"electron_mass_mₑ": 0.63, "electron_mass_in_the_lightest_direction_mₑ": 0.39, "electron_mass_in_the_heaviest_direction_mₑ": 1.4, "electron_density_of_states_mass_mₑ": 0.68, "effective_density_of_conduction_states_at_300_K_per_cm3": 1.4e+19, "hole_mass_mₑ": 0.24, "hole_mass_in_the_lightest_direction_mₑ": 0.15, "hole_mass_in_the_heaviest_direction_mₑ": 0.94, "hole_density_of_states_mass_mₑ": 0.28, "effective_density_of_valence_states_at_300_K_per_cm3": 3.7e+18}, "ground_state": {"method": "r²SCAN", "program": "dft", "energy_above_hull_meV_per_atom": 8, "magnetic_order": "antiferromagnetic"}, "notes_on_the_results": {"notes": ["Electrons at 300 K, from the DFT code's levels in HSE06, without spin–orbit coupling, which isn't set up here for magnets. The sums are on a k-mesh of 2,640 points, which is filled where there are carriers. HSE06's levels were found at 356 distinct points, and give a gap of 0.06 eV.", "Over all their valleys, the conductivity mass is 0.39 mₑ at 15° from the normal to the ab plane, 0.67 along b and 1.37 at 15° from a, with a harmonic mean of 0.63. The density-of-states mass is 0.68 mₑ, and so the complexity factor is 1.1, which is that mass over the conductivity mass's harmonic mean in all three directions, both unrounded, to the power 3/2. Among the calculated states within 0.1 eV of the edge and the valleys within 0.2 eV, the next band of its spin lies at least 0.37 eV higher at the same wavevector.", "HSE06 can misplace one valley against another by 0.1 eV. The assured values, the least that are left with any one moved that far, though none beyond 0.2 eV is moved towards the edge, are 0.68 mₑ for the density-of-states mass and 1.1 for the complexity factor. With such a move either way, of the farther valleys too, or with none, the conductivity mass is estimated at 0.39 to 0.50 mₑ in whichever direction is then lightest, and 1.36 to 1.74 in the heaviest.", "The magnetic cell is twice as large as the crystal's primitive cell. That folds the bands, so the next band can be the same one, brought from another wavevector.", "The least direct gap is only 0.29 eV. Light masses often go nearly as that gap, and then share HSE06's error in it. Their mean at 300 K can be well above the mass at the edge itself.", "Over all their valleys, the conductivity mass is 0.15 mₑ at 7° from the normal to the ab plane, 0.21 along b and 0.94 at 7° from a, with a harmonic mean of 0.24. The density-of-states mass is 0.28 mₑ, and so the complexity factor is 1.3, which is that mass over the conductivity mass's harmonic mean in all three directions, both unrounded, to the power 3/2. Among the calculated states within 0.1 eV of the edge, the next band of its spin lies at least 1.20 eV lower at the same wavevector.", "These values aren't quite converged: between two k-meshes the masses differ by up to 6%, and the complexity factors by up to 0%.", "The remaining notes are on the crystal's structure and ground state.", "The crystal's relaxation began in space group I4/m with 9 atoms in the primitive cell, and didn't keep that symmetry.", "The ground state's bands, in r²SCAN, touch or overlap only slightly, and that functional can close a real gap."], "on_the_method": {"known_error": "We have no test on magnets or on so narrow a gap, and in our tests on 15 crystals without moments and with gaps over 1 eV, HSE06's electron masses were typically 10% from the measured ones, while holes' are less sure."}}, "run_times": {"this_property": ["HSE06 single point with band energies, 139 runs (18 atoms, 48 k-points, spin-polarised): from 6.6 min to 34 min (both of those: bands at 7 k-points) on 32 vCPUs, summing to 31 h.", "PBEsol+U single point, 4 runs (18 atoms, 8 k-points, spin-polarised): 16 to 25 s each on 4 vCPUs (AMD EPYC), summing to 80 s.", "PBEsol+U search for the lowest filling of the orbitals (18 atoms, 8 k-points, spin-polarised, light settings): 17 s on 4 vCPUs (AMD EPYC).", "Together these used 988 vCPU-hours."]}}